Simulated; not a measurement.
{"formula": "Cu2CdSiSe4", "space_group": "Pmn2_1", "property": "band gap's change with temperature", "method": {"name": "the non-adiabatic theory of Allen, Heine and Cardona, with r²SCAN's electrons and harmonic phonons from displaced atoms in a supercell, and a learned potential's thermal expansion", "program": "VASP 6.6.1, with our DFT code for the Born charges, the electronic permittivity and the expansion's effect on the gap; UPET 0.3.1 for the learned potentials; phonopy 4.13.0 to test the phonons; and our own scripts for the force constants, the longest polar waves, Fröhlich's estimate and the expansion", "known_error": "In our tests on tetrahedral group IV, III–V and II–VI semiconductors, 12 slopes near 300 K were typically 12% off measurement, mostly too gentle, and 15 zero-point shifts 40% off (most against the values in Miglio et al., arXiv:2011.12765), mostly too large in size, but other crystals may err far more: in LiH the method missed nearly all of the gap's measured fall from 0 to 300 K."}, "notes": ["Each shift, and each change of the cell, is from the static crystal, whose atoms are at rest. A band edge's shift is positive upward in energy. The edges' wave vectors are the ground state's, and a real or warm crystal may order its valleys otherwise. Excitons, spin–orbit coupling and the phonons' anharmonicity are left out.", "The thermal expansion is by the quasi-harmonic approximation to first order, in the learned potential PET-OMAD, on a structure that the potential relaxed and DFT didn't. Its strains are put on the cell that is given, and DFT gives their effect on the gap.", "Such potentials' expansions are typically 10 to 20% off measurement, and sometimes far more, and they often err on which axis expands more.", "The phonons were calculated in one supercell, of 64 atoms and with one wave vector for its electrons, and interpolated to a mesh of 10×12×12, with a correction for longer polar waves.", "The interpolation has the atoms' dipoles but not their quadrupoles, which overstates the piezoelectric coupling to sound, and can steepen the gap's fall by a few hundredths of a meV/K.", "The real gap of some compounds of Cu widens with warming. If this is such a crystal, even the slope's sign may be wrong. After our tests, and with our DFT code, this method gave PbTe +0.03 meV/K in all and −0.08 at a fixed lattice, against a measured +0.3 to +0.5 (quoted in arXiv:1809.02643).", "Fröhlich's binding, αħω, is what the field of the polar phonons alone would give a carrier at its band edge, and is only for comparison. Its mass is the square of the mean of √m over directions and over the edge's bands, a polar phonon's energy from the edge.", "The gap at 300 K is the ground state's gap plus the shift, so it has that gap's error.", "The remaining notes are on the crystal's structure and ground state.", "r²SCAN puts Cu's and Ag's filled d levels too high, so such a compound's gap is typically 0.6 to 1.1 eV too narrow, and can close."], "values": {"slope_at_300_K_meV_per_K": -0.24, "zero_point_shift_meV": -59, "shift_at_300_K_meV": -104, "change_from_0_to_300_K_meV": -45, "band_gap_at_300_K_in_r²SCAN_eV": 0.69, "by_vibrations_at_a_fixed_lattice": {"slope_at_300_K_meV_per_K": -0.1, "zero_point_shift_meV": -37, "shift_at_300_K_meV": -55}, "by_thermal_expansion": {"slope_at_300_K_meV_per_K": -0.14, "zero_point_shift_meV": -22, "shift_at_300_K_meV": -48}, "valence_edge_at_a_fixed_lattice": {"at": "Γ", "slope_at_300_K_meV_per_K": -0.01, "zero_point_shift_meV": 16, "shift_at_300_K_meV": 10}, "conduction_edge_at_a_fixed_lattice": {"at": "Γ", "slope_at_300_K_meV_per_K": -0.11, "zero_point_shift_meV": -21, "shift_at_300_K_meV": -45}, "frohlich_coupling": {"hole": 0.57, "electron": 0.24}, "frohlich_binding_meV": {"hole": 14, "electron": 6}, "frohlich_mass_m_e": {"hole": 0.71, "electron": 0.12}, "mean_electronic_permittivity": 8.2, "mean_static_permittivity": 10.6, "mean_polar_phonon_meV": 24, "mean_phonon_meV": 20, "rms_displacement_along_one_axis_pm": {"Si": {"0 K": 4.8, "300 K": 9.2}, "Cu": {"0 K": 5.4, "300 K": 13.5}, "Se": {"0 K": 4.3, "300 K": 10.2}, "Cd": {"0 K": 4.7, "300 K": 13.1}}, "volume_change_in_a_learned_potential_percent": {"0 K": 0.51, "300 K": 1.09}, "axes_change_at_300_K_in_a_learned_potential_percent": {"a": 0.72, "b": 0.04, "c": 0.33}}, "structure": {"cell": {"a": 8.015, "b": 6.81, "c": 6.569}, "sites": [["Cu", "4b", 0.2522, 0.1757, 0], ["Cd", "2a", 0, 0.6513, 0.0053], ["Si", "2a", 0, 0.3217, 0.5074], ["Se", "2a", 0, 0.2924, 0.1577], ["Se", "2a", 0, 0.6473, 0.6004], ["Se", "4b", 0.2277, 0.1571, 0.635]], "relaxed_in": "r²SCAN", "starting_structure": "a calculated one from the Materials Project"}, "ground_state": {"method": "r²SCAN", "program": "our DFT code", "energy_above_hull_meV_per_atom": 0, "band_gap_eV": 0.8, "magnetic_order": "none"}, "notes_on_the_results": {"notes": ["A second learned potential, PET-MAD, gives its own expansion, likewise of a structure that it relaxed, which moves the gap by −18 meV at 0 K and −35 meV at 300 K, with a slope of −0.095 meV/K.", "Halving that mesh moves the shifts at 0 and 300 K by 9 and 4 meV, and the slope by 0.02 meV/K.", "In VASP's runs for the vibrations, the gap between the wave vectors of the ground state's edges is 0.80 eV before any shift."]}, "run_times": {"this_property": ["Our DFT code, r²SCAN DFPT permittivity and Born charges with their ground state (16 atoms, 120 k-points, 2,352-point k-mesh for the field's response in a reduced basis): 14 min on 32 vCPUs (Intel Xeon).", "The learned potential PET-OMAD, relaxation, and quasi-harmonic phonons in supercells (16-atom unit cell): 2.0 min on 4 vCPUs (Intel Xeon).", "Our DFT code, r²SCAN single point, 7 runs (16 atoms, 120 k-points): 27 to 51 s each on 4 vCPUs (AMD EPYC), summing to 4.7 min.", "Our DFT code, r²SCAN single point with band energies, 7 runs (16 atoms, 72 k-points, bands at 46 k-points): 19 to 55 s each on 16 vCPUs, summing to 3.9 min.", "Our DFT code, r²SCAN single point with band energies, 3 runs (16 atoms, 72 k-points, bands at 4 k-points): 22 to 23 s each on 4 vCPUs (AMD EPYC), summing to 68 s.", "The learned potential PET-MAD, relaxation, and quasi-harmonic phonons in supercells (16-atom unit cell): 3.6 min on 4 vCPUs (AMD EPYC)."]}}